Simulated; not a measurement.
{"formula": "W6B4C", "space_group": "Pbam", "property": "Bader charges", "method": {"name": "r²SCAN, with Bader's analysis of the density", "program": "our DFT code", "known_error": "In our tests on over 100 crystals, our DFT code's and VASP's mean charges of an element differed by 0.01 e in the median, and by about 0.3 e at most, in perchlorates, where our DFT code's match a calculation with all the electrons."}, "notes": ["Sites are numbered by element in the order of the structure's list, and are given only where an element's atoms differ by 0.05 e or more.", "A Bader charge is not an oxidation state: in a salt it's usually smaller, and in an alloy it also counts how the atoms share the space.", "Our own script averages the atoms' charges, and gives any maximum of the density on a bond between two like atoms of a non-metal or metalloid to those atoms.", "Electrons between the atoms, as in an electride, count as an atom's unless the density has a maximum there.", "The values leave out spin–orbit coupling."], "values": {"mean_charges_e": {"W": 0.88, "B": -0.89, "C": -1.71}, "charges_of_unlike_sites_e": {"W1": 0.71, "W2": 0.97, "W3": 0.96, "B1": -0.87, "B2": -0.92}, "mean_basin_volumes_Å3": {"W": 12.9, "B": 8.6, "C": 8.8}}, "structure": {"cell": {"a": 6.374, "b": 12.279, "c": 3.076}, "sites": [["W", "4g", 0.1387, 0.276, 0], ["W", "4g", 0.1887, 0.5515, 0], ["W", "4h", 0.0584, 0.8857, 0.5], ["B", "4h", 0.0741, 0.416, 0.5], ["B", "4h", 0.1362, 0.6899, 0.5], ["C", "2a", 0, 0, 0]], "relaxed_in": "r²SCAN", "starting_structure": "a calculated one from the Open Quantum Materials Database"}, "ground_state": {"method": "r²SCAN", "program": "our DFT code", "energy_above_hull_meV_per_atom": 63, "magnetic_order": "none"}, "run_times": {"this_property": ["Our DFT code, r²SCAN single point with Bader charges (22 atoms, 360 k-points): 33 s on 16 vCPUs (AMD EPYC)."]}}